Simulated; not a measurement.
{"material": "amorphous SiO₂/largely crystalline HfO₂ with an oxide layer of 50% Ag and 50% Y, at 10.9×10¹⁴ cations/cm²", "family": "thinner and thicker dipole layers between amorphous silica and largely crystalline hafnia", "design": {"dopant": "Ag", "codopant": "Y", "share": 50, "cations": 12}, "added_cations_1e14_per_cm2": {"Ag": 5.44, "Y": 5.44}, "method": "Learned potentials made this structure. NEP89 quenched the two films, and PET-MAD relaxed them, and then, with every mass set to 25 u, melted the middle of the stack at 5000 K, held it at 3200 K for 4.5 ps, cooled it to 1400 K in 9 ps and then to 100 K, and relaxed it. r²SCAN at 500 eV (PAW, Γ point, dipole correction) then relaxed it for up to 12 steps, towards 0.12 eV/Å. Atoms tagged 0 stayed where the potentials put them, and those tagged 2 moved as one body. The undoped stacks' and crystalline oxides' values were calculated beforehand in the DFT code, with the same PAW files. A threshold shift is the vacuum step of a blank, which is the same stack with a layer of HfO₂, less this stack's. The blank's layer has as many cations as this one. What HSE06 adds to the blank is taken from a blank with eight. No cell was tested for whether bonds still join the silica to the hafnia.", "check_against_measurements": "At this dose the method failed its check. With La, Al and Y, mean shifts from the blank were 0.37 V off, where predicting no shift gives 0.29, though the three came out in the measured order. From the stack with no layer, which wasn't the check's zero, they were 0.20 V off. The measured values were interpolated or scaled from other doses, and the other elements and quantities are unchecked at this one. No measured shift was compared for Ag. Measured with Y alone, in other stacks: −0.14 V for 0.1 nm of its oxide, and −0.22 V for 0.7 nm (Zheng et al., IEEE Transactions on Electron Devices, 2022).", "limits": "There is no silicon channel, gate metal or fixed charge, and the layer was put at the interface by hand. The potentials have no explicit long-range electrostatics. PET-MAD's energies favour large dipoles more than r²SCAN's do, so it probably exaggerates differences between layers. The slab's free faces can set its gap. The melt's height is fixed by an assumed volume for each oxide, which the added thickness mostly repeats.", "note": "This is one small glass. Its step scatters from glass to glass by 0.6 to 1.2 V, depending on the layer, so only the mean of many is a prediction. A state's shares are as the DFT code divides it among the atoms, and another division would give other shares.", "zero_of_the_shifts": "The blank only adds HfO₂ to HfO₂, which should shift nothing, yet its vacuum step lies 0.41 ± 0.05 V from that of the stack with no layer, for an unknown cause. So the zero of these shifts is unsure by about that much, and those from the blank were mostly more negative than the measured ones.", "threshold_shift_of_all_cells_V": {"mean": -1.019, "standard_error": 0.088, "cells": 117, "mean_from_the_stack_with_no_layer": -0.579}, "r2SCAN": {"vacuum_step_hafnia_less_silica_eV": -0.354, "slab_gap_eV": 2.527, "highest_filled_state_shares": {"Si": 0.01, "O": 0.44, "Hf": 0.02, "Ag": 0.53, "Y": 0.01}, "lowest_empty_state_shares": {"Si": 0.01, "O": 0.44, "Hf": 0.08, "Ag": 0.43, "Y": 0.03}, "threshold_shift_V": -1.369, "largest_force_left_eV_per_angstrom": 0.084, "dopants": {"Ag": {"effective_coordination_number": 2.81, "oxygen_bond_angstrom": 2.275, "share_of_its_oxygens_on_Si": 0.13, "share_of_its_oxygens_on_Hf": 0.87}, "Y": {"effective_coordination_number": 5.21, "oxygen_bond_angstrom": 2.251, "share_of_its_oxygens_on_Si": 0.38, "share_of_its_oxygens_on_Hf": 0.65}}, "Si_O_Si_bridges": 46, "oxygens_on_one_Si": 6, "O_O_bonds": 0}, "structure_from_the_learned_potentials": {"cell_angstrom": [10.5, 10.5, 30.0], "elements": "Si Si O O Si O O Si O Si Si Si O O O O Si Si O O O O Si O O O O O Si O Si O O O O O Si O Si O Si O O O O O O O O O Si O Si Si Si Si O Si O O O O O Si Si O O O O O O Si O O O O O O Hf O O O O O Hf O O Hf O Hf O O Hf O O O Hf Hf O Hf Hf O O Hf O O O O Hf Hf O Hf Hf Hf O O O O Hf O O O O O O O Hf O Hf Hf O O Hf O O O O Hf Hf Hf O Hf O O Ag Y O O Y O O O Ag Ag O O Y Y O O Ag O Y O Ag Y O Ag", "tags": "100111101110010111010010101001011010100111000111111010001110000100111010112212212112222221111121121222211212222121211112221111112122212121211122111111111111111111111111", "positions_angstrom": [[6.98, 4.649, 12.2], [10.06, 7.42, 6.342], [2.42, 7.739, 7.48], [3.737, 7.965, 9.739], [7.054, 0.449, 14.161], [0.463, 3.458, 9.417], [5.846, 6.153, 9.752], [6.4, 3.985, 6.888], [5.868, 10.384, 10.687], [3.016, 1.194, 12.115], [9.084, 1.258, 11.873], [7.18, 6.887, 6.035], [9.618, 8.591, 7.393], [3.952, 10.344, 12.315], [2.889, 2.609, 8.404], [0.789, 9.442, 9.887], [0.443, 3.739, 10.992], [7.159, 5.155, 9.446], [6.654, 5.325, 5.945], [10.29, 5.269, 11.345], [2.307, 5.9, 5.684], [6.117, 7.909, 5.305], [3.762, 4.218, 11.633], [0.992, 3.598, 6.878], [4.213, 4.018, 10.036], [8.722, 7.001, 5.476], [9.631, 7.832, 11.23], [6.251, 1.048, 8.452], [8.091, 9.01, 7.758], [3.123, 4.784, 13.657], [3.432, 8.661, 8.33], [2.228, 1.006, 10.656], [2.059, 1.243, 13.394], [0.709, 1.144, 8.326], [7.248, 4.089, 10.69], [4.889, 4.062, 7.458], [9.047, 6.362, 11.087], [2.571, 5.163, 8.159], [4.986, 8.916, 5.93], [1.343, 8.417, 12.301], [1.64, 0.207, 9.335], [8.221, 1.208, 13.236], [0.806, 8.001, 5.438], [0.138, 6.085, 7.102], [6.625, 2.439, 6.307], [6.417, 9.762, 13.216], [8.11, 1.272, 10.555], [5.354, 4.637, 12.36], [10.042, 2.622, 11.786], [8.461, 6.117, 9.613], [4.695, 6.983, 10.605], [2.778, 10.134, 8.323], [0.203, 9.067, 11.358], [1.266, 2.675, 8.213], [3.678, 4.028, 8.524], [6.469, 0.862, 6.827], [3.932, 2.586, 12.169], [5.367, 9.61, 12.009], [7.438, 3.922, 13.543], [7.447, 4.266, 8.087], [7.717, 10.283, 6.771], [4.834, 8.659, 7.536], [3.55, 8.438, 5.243], [7.038, 0.368, 9.726], [1.484, 5.181, 6.933], [7.299, 7.582, 7.521], [1.952, 4.086, 11.492], [7.866, 9.54, 9.255], [5.913, 1.516, 14.556], [5.354, 0.035, 5.902], [5.297, 7.996, 11.73], [2.321, 7.546, 5.865], [3.746, 2.097, 18.723], [3.412, 3.358, 16.07], [3.584, 4.353, 24.706], [6.029, 7.848, 24.753], [2.559, 0.737, 21.012], [6.349, 6.096, 22.941], [7.466, 0.848, 23.221], [2.986, 6.638, 15.946], [3.628, 6.093, 22.745], [0.811, 8.574, 17.094], [2.195, 8.02, 21.148], [8.883, 9.595, 22.744], [7.466, 4.347, 23.227], [8.837, 7.848, 24.702], [3.583, 0.849, 24.696], [2.217, 7.845, 23.223], [6.024, 0.843, 24.746], [10.444, 3.205, 17.505], [2.823, 9.585, 18.832], [0.626, 2.643, 19.634], [0.099, 7.016, 18.158], [0.48, 5.176, 17.166], [8.83, 0.85, 24.698], [0.708, 3.315, 15.46], [7.499, 4.698, 17.569], [10.131, 6.096, 24.33], [2.147, 4.346, 21.228], [2.217, 4.347, 23.227], [4.882, 9.594, 24.325], [6.348, 2.598, 22.939], [1.103, 9.596, 22.943], [2.028, 4.952, 15.412], [6.365, 2.872, 18.263], [6.028, 4.343, 24.757], [2.07, 6.979, 18.544], [8.876, 2.601, 22.745], [4.88, 6.094, 24.333], [2.214, 0.848, 23.226], [3.627, 2.604, 22.747], [8.794, 5.971, 20.589], [7.469, 7.845, 23.227], [4.552, 3.775, 17.817], [1.098, 6.095, 22.936], [4.319, 7.2, 20.244], [8.707, 3.333, 16.466], [0.212, 6.061, 20.06], [9.066, 2.484, 20.483], [8.835, 4.353, 24.703], [3.63, 9.593, 22.741], [1.097, 2.596, 22.936], [7.573, 1.156, 21.14], [5.745, 5.378, 18.587], [5.876, 4.398, 16.19], [7.88, 4.259, 21.115], [2.508, 2.649, 20.229], [9.293, 0.819, 19.384], [10.13, 9.595, 24.332], [2.961, 8.327, 17.108], [0.779, 7.844, 24.753], [0.773, 0.848, 24.755], [4.879, 2.596, 24.332], [8.111, 6.396, 18.706], [0.778, 4.344, 24.753], [5.786, 9.36, 19.941], [3.586, 7.847, 24.695], [3.674, 9.297, 20.601], [10.128, 2.596, 24.33], [2.481, 6.127, 20.302], [3.178, 4.535, 19.058], [5.946, 7.314, 19.188], [6.353, 9.594, 22.933], [8.876, 6.098, 22.745], [2.198, 9.18, 14.116], [9.244, 4.577, 14.742], [8.198, 5.983, 16.037], [7.892, 6.056, 12.207], [0.624, 10.241, 18.64], [9.993, 10.413, 11.897], [7.672, 10.228, 15.485], [8.956, 3.814, 18.914], [5.447, 6.604, 15.904], [5.838, 2.594, 20.505], [7.518, 7.557, 20.972], [2.98, 9.951, 15.935], [1.698, 6.232, 12.5], [8.131, 9.67, 20.391], [0.727, 1.354, 17.19], [5.015, 8.06, 17.588], [5.144, 0.412, 18.53], [0.575, 5.769, 14.24], [2.147, 1.487, 15.552], [9.753, 8.583, 19.272], [7.9, 8.095, 15.764], [5.152, 3.49, 14.356], [3.609, 5.994, 11.341], [7.249, 1.289, 16.998]]}, "structure_after_r2SCAN": {"cell_angstrom": [10.5, 10.5, 30.0], "elements": "Si Si O O Si O O Si O Si Si Si O O O O Si Si O O O O Si O O O O O Si O Si O O O O O Si O Si O Si O O O O O O O O O Si O Si Si Si Si O Si O O O O O Si Si O O O O O O Si O O O O O O Hf O O O O O Hf O O Hf O Hf O O Hf O O O Hf Hf O Hf Hf O O Hf O O O O Hf Hf O Hf Hf Hf O O O O Hf O O O O O O O Hf O Hf Hf O O Hf O O O O Hf Hf Hf O Hf O O Ag Y O O Y O O O Ag Ag O O Y Y O O Ag O Y O Ag Y O Ag", "tags": "100111101110010111010010101001011010100111000111111010001110000100111010112212212112222221111121121222211212222121211112221111112122212121211122111111111111111111111111", "positions_angstrom": [[6.983, 4.624, 12.149], [10.06, 7.42, 6.342], [2.42, 7.739, 7.48], [3.728, 7.964, 9.732], [7.121, 0.339, 14.133], [0.405, 3.447, 9.38], [5.819, 6.144, 9.698], [6.4, 3.985, 6.888], [5.853, 10.346, 10.644], [3.027, 1.141, 12.07], [9.084, 1.249, 11.858], [7.18, 6.887, 6.035], [9.618, 8.591, 7.393], [3.973, 10.294, 12.276], [2.889, 2.609, 8.404], [0.747, 9.414, 9.81], [0.399, 3.736, 10.951], [7.145, 5.168, 9.424], [6.654, 5.325, 5.945], [10.247, 5.268, 11.28], [2.307, 5.9, 5.684], [6.117, 7.909, 5.305], [3.718, 4.209, 11.692], [0.992, 3.598, 6.878], [4.173, 4.023, 10.049], [8.722, 7.001, 5.476], [9.589, 7.843, 11.221], [6.251, 1.048, 8.452], [8.091, 9.01, 7.758], [3.16, 4.658, 13.424], [3.432, 8.661, 8.33], [2.214, 0.959, 10.631], [2.057, 1.153, 13.334], [0.709, 1.144, 8.326], [7.262, 4.088, 10.64], [4.889, 4.062, 7.458], [9.011, 6.369, 11.059], [2.571, 5.163, 8.159], [4.986, 8.916, 5.93], [1.342, 8.403, 12.187], [1.621, 0.186, 9.313], [8.271, 1.153, 13.242], [0.806, 8.001, 5.438], [0.138, 6.085, 7.102], [6.625, 2.439, 6.307], [6.473, 9.704, 13.142], [8.086, 1.276, 10.562], [5.373, 4.614, 12.324], [10.01, 2.635, 11.782], [8.43, 6.154, 9.582], [4.683, 6.962, 10.579], [2.778, 10.134, 8.323], [0.178, 9.063, 11.288], [1.266, 2.675, 8.213], [3.678, 4.028, 8.524], [6.469, 0.862, 6.827], [3.938, 2.523, 12.113], [5.389, 9.568, 11.969], [7.482, 3.814, 13.424], [7.447, 4.266, 8.087], [7.717, 10.283, 6.771], [4.834, 8.659, 7.536], [3.55, 8.438, 5.243], [7.037, 0.365, 9.721], [1.484, 5.181, 6.933], [7.299, 7.582, 7.521], [1.903, 4.066, 11.416], [7.883, 9.55, 9.25], [5.972, 1.382, 14.563], [5.354, 0.035, 5.902], [5.32, 7.959, 11.694], [2.321, 7.546, 5.865], [3.698, 1.956, 18.422], [3.487, 3.261, 15.854], [3.582, 4.212, 24.483], [6.027, 7.706, 24.531], [2.558, 0.592, 20.778], [6.347, 5.954, 22.719], [7.464, 0.706, 22.999], [3.022, 6.481, 15.734], [3.626, 5.951, 22.523], [0.816, 8.418, 16.884], [2.195, 7.886, 20.926], [8.881, 9.454, 22.522], [7.464, 4.205, 23.005], [8.835, 7.706, 24.48], [3.581, 0.707, 24.474], [2.215, 7.703, 23.001], [6.022, 0.702, 24.524], [10.484, 3.049, 17.349], [2.844, 9.426, 18.622], [0.654, 2.499, 19.438], [0.086, 6.869, 17.945], [0.547, 5.004, 16.976], [8.828, 0.708, 24.475], [0.778, 3.154, 15.307], [7.545, 4.568, 17.391], [10.129, 5.954, 24.108], [2.148, 4.198, 21.004], [2.216, 4.205, 23.005], [4.88, 9.452, 24.102], [6.346, 2.456, 22.717], [1.101, 9.455, 22.721], [2.076, 4.795, 15.239], [6.387, 2.744, 18.086], [6.026, 4.201, 24.534], [2.066, 6.835, 18.334], [8.874, 2.459, 22.523], [4.878, 5.953, 24.11], [2.212, 0.706, 23.003], [3.625, 2.462, 22.524], [8.813, 5.839, 20.393], [7.467, 7.704, 23.004], [4.605, 3.662, 17.63], [1.096, 5.954, 22.714], [4.32, 7.062, 20.036], [8.75, 3.165, 16.299], [0.223, 5.922, 19.858], [9.072, 2.344, 20.294], [8.833, 4.212, 24.48], [3.628, 9.452, 22.518], [1.095, 2.455, 22.713], [7.574, 1.018, 20.919], [5.798, 5.245, 18.414], [5.931, 4.322, 16.024], [7.896, 4.127, 20.901], [2.547, 2.508, 20.006], [9.321, 0.678, 19.184], [10.128, 9.453, 24.11], [2.983, 8.154, 16.924], [0.777, 7.702, 24.53], [0.771, 0.706, 24.532], [4.877, 2.454, 24.11], [8.172, 6.254, 18.499], [0.776, 4.202, 24.531], [5.778, 9.235, 19.717], [3.584, 7.705, 24.473], [3.686, 9.153, 20.394], [10.126, 2.455, 24.108], [2.471, 5.985, 20.094], [3.23, 4.412, 18.865], [5.957, 7.173, 19.01], [6.351, 9.453, 22.711], [8.874, 5.956, 22.522], [2.238, 9.1, 13.97], [9.332, 4.38, 14.592], [8.326, 5.831, 15.877], [7.861, 6.046, 12.176], [0.65, 10.076, 18.461], [10.014, 10.42, 11.836], [7.779, 10.068, 15.399], [8.987, 3.661, 18.732], [5.531, 6.544, 15.628], [5.803, 2.399, 20.303], [7.515, 7.422, 20.753], [3.046, 9.8, 15.78], [1.662, 6.23, 12.379], [8.127, 9.534, 20.166], [0.754, 1.197, 17.024], [5.024, 7.89, 17.394], [5.111, 0.257, 18.23], [0.616, 5.613, 14.087], [2.242, 1.358, 15.482], [9.767, 8.433, 19.07], [8.019, 7.938, 15.613], [5.236, 3.337, 14.241], [3.599, 5.996, 11.319], [7.388, 1.115, 16.954]]}, "run_times": ["melt and quench of 2 cells with the learned potential PET-MAD, 64 runs (168 atoms): 2,908 to 5,626 s each on 4 vCPUs (AMD EPYC, Intel Xeon).", "r²SCAN relaxation, 120 runs (168 atoms): 112 to 866 s each on 16 vCPUs (AMD EPYC, Intel Xeon).", "HSE06 single point, 4 runs (168 atoms): 666 to 1,757 s each on 16 vCPUs (AMD EPYC, Intel Xeon)."]}